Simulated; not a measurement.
{"formula": "AgPdRhO4", "space_group": "Imma", "property": "dielectric response", "method": {"name": "r²SCAN perturbation theory, at 0 K", "program": "dft", "known_error": "In our tests against measurements, in r²SCAN, electronic permittivities over 5, in transition metals' compounds, were typically 16% too high (12 crystals), and static ones under 20 in those compounds were 13% off (10, mostly measured at room temperature)."}, "notes": ["The indices and the reflectance, at normal incidence, hold well below the gap and above the vibrations, and the polarisability is by Clausius and Mossotti's relation. A single permittivity is a mean over directions, and the single index and the reflectance follow from the mean electronic permittivity. The principal indices are listed lowest first, and the birefringence is their spread.", "Tensors have x along a and y in the plane of a and b, and a Born tensor is that of the atom at its site's listed position, with a row for each direction of the field. An element's sites are numbered in the structure's order.", "The listed frequencies are harmonic, at Γ and transverse, with each degenerate set given once. Stability away from Γ wasn't calculated.", "The remaining notes are on the crystal's structure and ground state.", "r²SCAN puts Cu's and Ag's filled d levels too high, so such a compound's gap is typically 0.8 to 1.5 eV too narrow, and can close."], "caution": "Some of these results are doubtful; see the notes after them.", "values": {"static_permittivity": 19.6, "electronic_permittivity": 15.8, "ionic_permittivity": 3.74, "refractive_index": 3.98, "principal_refractive_indices": [3.706, 4.093, 4.123], "birefringence": 0.417, "reflectance_below_the_gap": 0.358, "electronic_polarisability_Å3_per_formula_unit": 17.1, "static_permittivity_tensor": [[16.0, 0, 0], [0, 22.5, 0], [0, 0, 20.3]], "electronic_permittivity_tensor": [[13.7, 0, 0], [0, 17.0, 0], [0, 0, 16.8]], "born_charges_e": [{"site": "Ag", "mean": 1.17, "tensor": [[1.0, 0, 0], [0, 1.34, 0], [0, 0, 1.19]]}, {"site": "Pd", "mean": 3.44, "tensor": [[0.81, 0, 0], [0, 5.97, 2.21], [0, 2.29, 3.54]]}, {"site": "Rh", "mean": 2.52, "tensor": [[3.5, 0, 1.54], [0, 1.8, 0], [1.63, 0, 2.27]]}, {"site": "O1", "mean": -1.74, "tensor": [[-1.79, 0, 0], [0, -1.3, -0.61], [0, -1.02, -2.14]]}, {"site": "O2", "mean": -1.82, "tensor": [[-0.87, 0, -0.77], [0, -3.25, 0], [-0.69, 0, -1.35]]}], "infrared_active_frequencies_cm-1": [110, 111, 118, 165, 168, 270, 281, 282, 289, 370, 445, 453, 470, 500, 505, 511, 581, 587, 602, 607], "permittivity_that_each_adds": [0.21, 0.14, 0.16, 0.01, 0.01, 0.0, 0.09, 0.19, 0.08, 0.0, 0.02, 0.03, 0.21, 0.5, 1.25, 0.81, 0.0, 0.0, 0.0, 0.03], "other_optical_frequencies_cm-1": [92, 92, 97, 164, 274, 418, 420, 423, 433, 438, 447, 450, 454, 469, 472, 503, 517, 528, 578], "highest_polar_longitudinal_frequency_cm-1": 609}, "structure": {"cell": {"a": 6.246, "b": 6.291, "c": 8.769}, "sites": [["Ag", "4e", 0, 0.25, 0.6283], ["Pd", "4a", 0, 0, 0], ["Rh", "4c", 0.25, 0.25, 0.25], ["O", "8h", 0, 0.0427, 0.2299], ["O", "8i", 0.2096, 0.25, 0.0187]], "relaxed_in": "r²SCAN", "starting_structure": "a calculated one from the Alexandria database"}, "ground_state": {"method": "r²SCAN", "program": "dft", "energy_above_hull_meV_per_atom": 43, "magnetic_order": "none"}, "notes_on_the_results": {"notes": ["The k-mesh may be coarse for the vibrations. It wasn't refined further, since a small error in their forces would change the static permittivity by under 4%.", "The least direct gap is only 0.34 eV in r²SCAN, whose gaps are usually too narrow, so the electronic permittivity and the figures that grow with it may be too large. In our tests r²SCAN's ε∞ was 7% above measurement in GaAs, but 29% in Cu₂O, whose band edge has d states.", "Of the 3.74 that the ions add to the mean permittivity, 1.25 comes from the vibration at 505 cm⁻¹ (kinetic energy 79% O, 11% Rh and 10% Pd), 0.81 from that at 511 cm⁻¹ (83% O and 10% Pd) and 0.50 from that at 500 cm⁻¹ (81% O and 14% Rh). The lowest vibration that adds 0.1 or more is at 110 cm⁻¹ (69% Ag, 13% Pd and 12% Rh), and adds 0.21. The polar vibrations' mean frequency, weighted by what each adds and taken over inverse squares, is 256 cm⁻¹.", "The lowest optical vibration's kinetic energy is 99% Ag, and the highest one's 98% O.", "With so narrow a gap the electronic permittivity can be far off.", "The structure's symmetry forbids piezoelectricity."]}, "run_times": {"this_property": ["r²SCAN DFPT Γ-point phonons, permittivity and Born charges with their ground state (14 atoms, 6×6×6 k-mesh, 9×9×9 k-mesh for the density and further k-points of its own for the field's response): 91 s on 16 vCPUs (AMD EPYC)."]}}